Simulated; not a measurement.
{"formula": "La5Rh2Ag", "space_group": "I4/mcm", "property": "relaxed structure and formation energy", "method": {"name": "r²SCAN", "program": "dft", "known_error": "On alloys and other crystals with few anions or none in our tests, it missed measured formation enthalpies by 0.05 eV per atom and volumes by 1.5% on average. Its competing phases and elements may have used any of our builds. Put on one zero, their energies agreed within 0.13 meV per atom in nine of ten, but about one magnetic run in fifty ended in another state."}, "notes": ["A learned potential took the relaxation's first steps, and DFT finished it. No distortion of lower symmetry was looked for, except any that an order of spins or orbitals brings, so the crystal may be unstable against one.", "The hull is built from a list of measured and predicted phases of these elements, in the same method. Most of those were relaxed by a learned potential and then loosely by DFT, which in a few left the potential's cell as it was.", "In our tests the cohesive energies of 22 transition metals missed by 0.4 eV per atom on average, and a compound carries its elements' errors in proportion.", "The states at the Fermi level are averaged over about 0.1 eV.", "A label such as La1 counts that element's sites, in the structure's order.", "The formation energy is relative to double hcp La, fcc Rh and fcc Ag.", "Our list of phases has no other structure of this formula, so none was compared."], "caution": "Some of these results are doubtful; see the notes after them.", "structure": {"cell": {"a": 8.018, "c": 14.213}, "sites": [["La", "4c", 0, 0, 0], ["La", "16l", 0.1623, 0.6623, 0.1335], ["Rh", "8h", 0.3616, 0.8616, 0], ["Ag", "4a", 0, 0, 0.25]], "relaxed_in": "r²SCAN", "before_relaxation": {"source": "a calculated one from the Alexandria database", "space_group": "I4/mcm", "cell": {"a": 8.047, "c": 14.185}, "sites": [["La", "4c", 0, 0, 0], ["La", "16l", 0.162, 0.662, 0.1339], ["Rh", "8h", 0.3611, 0.8611, 0], ["Ag", "4a", 0, 0, 0.25]]}}, "values": {"formation_energy_eV_per_atom": -0.507, "energy_above_hull_meV_per_atom": 25, "cohesive_energy_eV_per_atom": 4.68, "band_gap_eV": 0.0, "states_at_fermi_level_per_eV_per_atom": 1.04, "unenhanced_sommerfeld_coefficient_mJ_per_K2_per_mol_of_atoms": 2.45, "density_g_per_cm3": 7.33, "volume_Å3_per_atom": 28.56, "magnetic_order": "ferromagnetic", "kind_of_order_is_decided_in_this_method": true, "net_moment_μB_per_formula_unit": 1.09, "dimensions_of_bonding": 3, "is_polar": false, "nearest_neighbours_Å": {"La–Rh": 2.95, "La–Ag": 3.43}, "neighbours": {"La1": "4 Rh at 3.10 Å, 8 La at 3.55 Å and 2 Ag at 3.55 Å", "La2": "3 Rh (1 at 2.95 and 2 at 3.07 Å), 2 Ag at 3.43 Å and 5 La at 3.55 to 3.86 Å", "Rh": "8 La (2 at 2.95, 4 at 3.07 and 2 at 3.10 Å) and 1 Rh at 3.14 Å", "Ag": "10 La (8 at 3.43 and 2 at 3.55 Å)"}, "lowest_mixture_of_other_formulas": [{"formula": "La7Rh3", "space_group": "P6_3mc", "share_of_atoms": 0.625, "formation_energy_eV_per_atom": -0.572, "structure_is_from": "the Materials Project"}, {"formula": "La2RhAg", "space_group": "P2_1/m", "share_of_atoms": 0.25, "formation_energy_eV_per_atom": -0.565, "structure_is_by_analogy": true}, {"formula": "LaAg", "space_group": "Pnma", "share_of_atoms": 0.125, "formation_energy_eV_per_atom": -0.268, "structure_is_by_analogy": true}], "energy_above_that_mixture_meV_per_atom": 25}, "notes_on_the_results": {"notes": ["DFT often gives a metal weak moments that the real one lacks, so this one's may not be real."]}, "run_times": {"relaxation_and_ground_state": ["The learned potential PET-MAD, first guess at the structure, which DFT may not use (16 atoms): 17 s on 4 vCPUs (Intel Xeon).", "r²SCAN single point, 7 runs (16 atoms): from 14 s (75 k-points, light settings) to 53 s (3×3×3 k-mesh, spin-polarised) on 4 vCPUs, summing to 4.3 min.", "r²SCAN single point, 4 runs (16 atoms, spin-polarised): from 25 s to 51 s (both of those: 75 k-points, light settings) on 16 vCPUs (AMD EPYC), summing to 2.8 min.", "r²SCAN relaxation (16 atoms, 5×5×5 k-mesh, spin-polarised, 6 steps): 45 s on 16 vCPUs (AMD EPYC).", "r²SCAN single point with band energies (16 atoms, 200 k-points, bands at 61 k-points, spin-polarised): 57 s on 16 vCPUs (AMD EPYC).", "Together these used 90 vCPU-minutes."]}}